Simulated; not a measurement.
{"formula": "KBr", "space_group": "Fm-3m", "property": "the gap in a hybrid whose exact exchange follows the crystal's screening at every distance", "method": {"name": "a range-separated dielectric-dependent hybrid, starting from the crystal as relaxed in r²SCAN+rVV10", "program": "dft", "run_in": "DD-RSH-CAM with spin–orbit coupling", "in_general": "DD-RSH-CAM (Chen et al., 2018, Phys. Rev. Materials 2, 073803) has full exact exchange at short range, and at long range a share 1/ε∞, by r²SCAN. Elements beyond Ni bring spin–orbit coupling, except beside some lanthanides. Zero-point motion is omitted. On 37 semiconductors without O or Cu, at measured cells, its mean error was 0.16 eV, and plain HSE06's 0.22. Many oxides' gaps are 0.5 to 1 eV too wide. The DFT code gives the permittivity, the screening and the levels. Our own scripts fit the range, and find the band edges, taking levels between the k-mesh's points from a like hybrid of shorter range."}, "notes": ["The share at long range is the inverse of the electronic permittivity, which by perturbation theory in r²SCAN is 2.48."], "structure": {"cell": {"a": 6.54}, "sites": [["K", "4a", 0, 0, 0], ["Br", "4b", 0.5, 0.5, 0.5]], "relaxed_in": "r²SCAN+rVV10", "starting_structure": "a measured one from the Crystallography Open Database"}, "values": {"band_gap_by_DD-RSH-CAM_in_eV": 7.72, "excess_of_the_least_direct_gap_over_the_band_gap_by_DD-RSH-CAM_in_eV": 0, "electronic_permittivity_by_r²SCAN": 2.48, "inverse_range_of_the_screening_in_Å⁻¹": 1.2}, "notes_on_the_results": {"notes": ["The DFT code calculated the crystal as relaxed in r²SCAN+rVV10, with no atom moved, and made its orbitals self-consistent in the dielectric-dependent hybrid DD-RSH-CAM. Here its share of exact exchange falls from 100% at short range to 40.3% at long range, and the rest is PBE's. The share is half way down when two electrons are 0.40 Å apart.", "The inverse range, μ = 1.20 Å⁻¹, is fitted to the screening, as calculated at 282 wavevectors in the random-phase approximation on r²SCAN's bands.", "Band gap in DD-RSH-CAM, with spin–orbit coupling: 7.72 eV, direct, at Γ. Without the coupling the band gap is 7.90 eV."]}, "run_times": {"this_calculation": ["r²SCAN DFPT permittivity and Born charges with their ground state (2 atoms, 5×5×5 k-mesh, 6×6×6 k-mesh for the field's response in a reduced basis): 12 s on 4 vCPUs (Intel Xeon).", "RPA@r²SCAN dielectric matrix at one q-point with its ground state (2 atoms, 2×2×2 k-mesh, 628 empty bands, 150 eV screening cutoff): 3 s on 4 vCPUs (Intel Xeon).", "DD-RSH-CAM single point (2 atoms, 4×4×4 k-mesh): 9 s on 16 vCPUs (Intel Xeon).", "r²SCAN+SOC single point with band energies (2 atoms, 5×5×5 k-mesh, with a search for the band edges over many further k-points): 4 s on 4 vCPUs (Intel Xeon).", "DD-RSH-CAM+SOC single point (2 atoms, 4×4×4 k-mesh): 8 s on 16 vCPUs (Intel Xeon).", "Together these used 5.8 vCPU-minutes."]}}